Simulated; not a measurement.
{"formula": "KEuGeS4", "space_group": "P2_1", "property": "the optical frequencies, with the atoms that move in each", "method": {"name": "lattice dynamics at Γ, starting from the crystal as relaxed in rev-vdW-DF2", "program": "VASP 6.6.1", "run_in": "rev-vdW-DF2", "as_run": ["VASP calculated the vibrations at Γ from displacements in rev-vdW-DF2, for the relaxed crystal, in its magnetic order."], "in_general": "The harmonic frequencies at the zone centre of the primitive cell are calculated in the ground state's own method and magnetic order, for a metal or an insulator. They leave out the longitudinal shift, anharmonicity and the rest of the zone, so they can't show that a crystal is stable. Against 15 or more crystals' measurements, r²SCAN's and HSE06's highest frequency was typically 2 or 3% off, more if soft. Our DFT code gives the force constants, or VASP the forces on displaced atoms, from which our own scripts take them. The scripts impose the crystal's symmetry and the acoustic sum rule, and find the modes.", "caveats": ["The ground state's runs didn't search the filling of the open d or f shell, so a state of lower energy, perhaps with a gap, may have been missed."]}, "notes": ["VASP calculated the vibrations at Γ from displacements in rev-vdW-DF2, for the relaxed crystal, in its magnetic order."], "values": {"lowest_optical_vibration_at_Γ_in_cm⁻¹": 65, "highest_vibration_at_Γ_without_the_longitudinal_shift_in_cm⁻¹": 393}, "structure": {"cell": {"a": 6.663, "b": 6.508, "c": 8.64, "beta": 107.89}, "sites": [["K", "2a", 0.2315, 0, 0.4361], ["Eu", "2a", 0.2673, 0.9757, 0.9436], ["Ge", "2a", 0.2773, 0.5124, 0.1842], ["S", "2a", 0.0774, 0.5591, 0.9271], ["S", "2a", 0.0819, 0.5164, 0.348], ["S", "2a", 0.4738, 0.257, 0.7689], ["S", "2a", 0.4878, 0.2374, 0.218]], "relaxed_in": "rev-vdW-DF2", "starting_structure": "a measured one from the Crystallography Open Database"}, "notes_on_the_results": {"notes": ["Optical vibrations at Γ in cm⁻¹, each with the element that has the largest share of its kinetic energy: 65 (49% Eu), 67 (31% S), 68 (46% K), 69 (53% Eu), 73 (61% Eu), 79 (68% K), 80 (37% Eu), 89 (41% K), 99 (50% K), 104 (33% K), 106 (40% Eu), 113 (71% S), 114 (69% S), 120 (32% K), 123 (37% Eu), 128 (42% K), 130 (60% K), 135 (58% S), 136 (94% S), 160 (88% S), 168 (92% S), 173 (85% S), 179 (90% S), 185 (90% S), 194 (92% S), 207 (91% S), 208 (83% S), 212 (82% S), 218 (86% S), 222 (92% S), 227 (93% S), 349 (69% S), 349 (81% S), 350 (87% S), 352 (98% S), 368 (68% S), 370 (70% S), 389 (67% S), 393 (68% S).", "Each element's frequency in cm⁻¹, if one of its atoms moved in every primitive cell, all in step, with the other atoms held, as a root mean square over sites and directions: K 100, Eu 98, Ge 231 and S 233. The root mean square of all the frequencies at Γ, with the three acoustic ones as zero, is 203 cm⁻¹."]}, "run_times": {"this_calculation": ["VASP, rev-vdW-DF2 forces in one displaced cell for Γ phonons, 42 runs (14 atoms, 240 k-points, spin-polarised): 35 min to 2.5 h each on 16 vCPUs, summing to 43 h."]}}